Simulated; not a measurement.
{"reaction": "InH3(OMe2) → InH3 + Me2O", "what": "Loss of OMe2 from (dimethyl ether)trihydridoindium as a neutral molecule, in the gas", "ligands": {"OMe2": "dimethyl ether"}, "about": "Each species is calculated as one uncharged molecule in vacuum, in its lowest form found, whatever its form in a real solid, liquid or vapour. Molecules are chosen to fill series, and some have never been made.", "series": ["Loss of OMe2 from MH3(OMe2) as a neutral molecule, in the gas", "Loss of L from InH3L as a neutral molecule, in the gas", "Loss of OMe2 from In(OMe2)Z3 as a neutral molecule, in the gas"], "method": {"program": "The DFT code, in Gaussian basis sets, with all electrons and scalar relativity (X2C).", "structures": "Shapes, conformers and spins were searched with the learned potential OrbMol-v2. The lowest few of each spin were then relaxed in PBE0-D3(BJ), which also gave the harmonic vibrations. That used x2c-TZVPPall on C and H, and the energies' basis on other atoms.", "energies": "Single points on those structures, each with a search for lower electronic states, in x2c-TZVPPall (quadruple zeta from K on) with added diffuse functions, and with no counterpoise correction. Open shells are unrestricted, and so is a singlet where that lowers it. Each species has the spin that is lowest in ωB97M-V, which is the main method. ωB97M(2) is a double hybrid.", "CCSD(T)": "On restricted Hartree–Fock orbitals, in x2c-TZVPPall, plus MP2's change on going to x2c-QZVPPall with added diffuse functions. Hf to Hg instead have cc-pwCVTZ-PP and cc-pwCVQZ-PP, with core potentials. The valence is correlated, with any shells just under it, and the rest is frozen. It isn't extrapolated to a complete basis.", "thermal_terms": "An ideal gas at 1 bar, of rigid rotors with PBE0-D3(BJ)'s unscaled harmonic vibrations. The entropy of modes under about 100 cm⁻¹ is damped by Grimme's formula. Only one conformer counts, so entropies and free energies of floppy molecules are rough. All the methods share these terms, and the spin–orbit shift.", "charges_and_bond_orders": "Intrinsic charges and spin populations come from the DFT code's own form of intrinsic atomic orbitals, and bond orders are Wiberg–Mayer indices in similar orbitals.", "spin_orbit_coupling": "Its shift is that of self-consistent two-component PBE0, in a triple-zeta basis with spin–orbit core potentials on heavy atoms. A light degenerate radical has its first-order lowering instead, and a free F, Cl or Br atom has its hydride's shift plus that lowering (an atom's from the DFT code's built-in PBE atom)."}, "check_against_measurements": "On 25 measured binding enthalpies of neutral ligands (mostly CO on transition metals, and amines and ethers on group 13), ωB97M-V is off by a mean of 13 kJ/mol (12%), and misses the marks that were set beforehand. Its changes between like molecules are 52% off, and 23 of the 27 clear ones have the right sign. The other methods' mean errors are PBE0-D3(BJ) 14% (a miss), r²SCAN-D4 17% (a miss), ωB97M(2) 27% (a miss), CCSD(T) 9.9% on 18. CCSD(T)'s leaves out 2 cases with a free Cu atom or opposed spins, withheld by a rule made after this check showed that such values can be far off.", "check_of_the_search": "Of 139 random reactions that were searched again, with 2.5 times the effort and other random starts, 0 of 263 species and 2 of 32 saddles came out over 4 kJ/mol lower. The largest fall in a barrier was 41 kJ/mol (13%). The reaction enthalpies moved by a mean of 0.1 kJ/mol (0.04%). That leaves out 1 whose repeat hadn't ended.", "products_less_reactants": {"enthalpy_at_298_K_kJ_per_mol": {"ωB97M-V": 57.1, "PBE0-D3(BJ)": 52.3, "r²SCAN-D4": 58.0, "ωB97M(2)": 59.1, "CCSD(T)": 59.0}, "agreement": "The 5 values agree on its sign. They span 7 kJ/mol, or 12% of ωB97M-V's.", "its_parts_kJ_per_mol": {"ωB97M-V electronic energy": 64.4, "spin–orbit shift": -0.2, "PBE0-D3(BJ) zero-point energy": -7.8, "heating to 298 K": 0.7}, "PBE0-D3(BJ)_entropy_at_298_K_J_per_mol_K": 122, "ωB97M-V_Gibbs_energy_at_1_bar_kJ_per_mol": {"298 K": 21, "500 K": -5, "700 K": -30}, "D3(BJ)_dispersion's_part_of_PBE0's_value_kJ_per_mol": 9.0}, "the_broken_bond_in_PBE0-D3(BJ)": {"ligand": "OMe2", "distances_Å": {"In–O": 2.385}, "bond_order": 0.25, "relaxed_force_constant_N_per_m": 51, "ligand's_intrinsic_charge_e": 0.15, "ligand's_Bader_charge_e": 0.04, "electronic_energy_to_part_the_unrelaxed_fragments_kJ_per_mol": 65, "their_relaxation_afterwards_kJ_per_mol": {"the rest": -4, "the ligand": -1}}, "ceilings_on_the_rate": {"method": "A rough ceiling, as no path was searched: the equilibrium constant, times the rate at which the two products would rejoin if every collision of hard spheres 5 Å across did so, and at most kT/h. A barrier to rejoining, a change of spin or the need to line up makes the real rate lower, perhaps by powers of ten. It's the forward rate alone, in the high-pressure limit, so a small molecule at a reactor's pressure can be far slower, and a surface far faster. The rates aren't checked against measurements, and an error of 10 kJ/mol changes one 8-fold at 300 °C. The methods share their entropies, whose error can be tenfold too, and isn't in the spread.", "200 °C": {"log10_of_the_rate_per_s": {"ωB97M-V": 10.0, "PBE0-D3(BJ)": 10.5, "r²SCAN-D4": 9.9, "ωB97M(2)": 9.8, "CCSD(T)": 9.8}, "spread_across_methods_in_powers_of_ten": 0.7, "in_ωB97M-V": {"set_by": "the products' parting", "ΔH_kJ_per_mol": 55, "log10_of_the_prefactor_of_exp(−ΔH/RT)_per_s": 16.0}}, "300 °C": {"log10_of_the_rate_per_s": {"ωB97M-V": 11.1, "PBE0-D3(BJ)": 11.5, "r²SCAN-D4": 11.0, "ωB97M(2)": 10.9, "CCSD(T)": 10.9}, "spread_across_methods_in_powers_of_ten": 0.6, "in_ωB97M-V": {"set_by": "the products' parting", "ΔH_kJ_per_mol": 53, "log10_of_the_prefactor_of_exp(−ΔH/RT)_per_s": 15.9}}, "400 °C": {"log10_of_the_rate_per_s": {"ωB97M-V": 11.8, "PBE0-D3(BJ)": 12.2, "r²SCAN-D4": 11.7, "ωB97M(2)": 11.7, "CCSD(T)": 11.7}, "spread_across_methods_in_powers_of_ten": 0.5, "in_ωB97M-V": {"set_by": "the products' parting", "ΔH_kJ_per_mol": 52, "log10_of_the_prefactor_of_exp(−ΔH/RT)_per_s": 15.8}}}, "species": [{"species": "InH3(OMe2)", "name": "(dimethyl ether)trihydridoindium", "formula": "C2H9InO", "spin": "singlet", "starts_relaxed": {"by the learned potential": 32, "by DFT, until clearly higher": 3}, "in_PBE0-D3(BJ)": {"bonds_to_the_centre": [{"ligand": "H", "count": 3, "distances_Å": {"In–H": 1.732}, "bond_order": 0.93, "relaxed_force_constant_N_per_m": 182, "ligand's_intrinsic_charge_e": -0.2}, {"ligand": "OMe2", "count": 1, "distances_Å": {"In–O": 2.385}, "bond_order": 0.25, "relaxed_force_constant_N_per_m": 51, "ligand's_intrinsic_charge_e": 0.15}], "angles_degrees": {"H–In–H": [119, 121], "H–In–O": [94, 95]}, "centre's_charge_e": {"intrinsic": 0.46, "Bader": 1.16}, "dipole_moment_D": 3.69, "highest_filled_level_eV": -7.43, "orbital_gap_eV": 6.93, "zero_point_energy_kJ_per_mol": 261.0, "entropy_at_298_K_J_per_mol_K": 371, "strongest_harmonic_infrared_bands_[cm⁻¹,km/mol]": [[601, 317], [634, 287], [1198, 79], [1759, 313], [1780, 332]], "atoms_Å": "In 0.000 0.000 0.000; H 1.661 -0.393 -0.293; H -1.228 -1.104 -0.545; H -0.467 1.609 0.441; C -1.215 -0.606 2.953; O -0.019 -0.840 2.232; C 0.461 -2.162 2.390; H -2.017 -1.261 2.597; H -1.493 0.433 2.789; H -1.048 -0.779 4.020; H 1.384 -2.242 1.819; H 0.663 -2.361 3.447; H -0.268 -2.887 2.013"}}, {"species": "InH3", "name": "indium trihydride", "formula": "H3In", "spin": "singlet", "starts_relaxed": {"by the learned potential": 16, "by DFT, until clearly higher": 3}, "in_PBE0-D3(BJ)": {"bonds_to_the_centre": [{"ligand": "H", "count": 3, "distances_Å": {"In–H": 1.725}, "bond_order": 0.94, "relaxed_force_constant_N_per_m": 189, "ligand's_intrinsic_charge_e": -0.18}], "angles_degrees": {"H–In–H": [120]}, "centre's_charge_e": {"intrinsic": 0.55, "Bader": 1.1}, "dipole_moment_D": 0.0, "highest_filled_level_eV": -8.17, "orbital_gap_eV": 6.27, "zero_point_energy_kJ_per_mol": 43.5, "entropy_at_298_K_J_per_mol_K": 229, "strongest_harmonic_infrared_bands_[cm⁻¹,km/mol]": [[603, 333], [622, 185], [1812, 604]], "atoms_Å": "In 0.000 0.000 0.000; H -1.164 -0.651 -1.095; H 1.631 -0.562 -0.040; H -0.467 1.212 1.135"}}, {"species": "Me2O", "name": "dimethyl ether", "formula": "C2H6O", "smiles": "COC", "spin": "singlet"}], "run_times": ["search over shapes, conformers and spins, with the learned potential OrbMol-v2, 3 runs (4 to 13 atoms): 13 to 64 s each on 4 vCPUs (AMD EPYC).", "PBE0-D3(BJ) relaxations and vibrations, in the DFT code, 3 runs (4 to 13 atoms): 11 to 239 s each on 4 vCPUs (AMD EPYC).", "single points in four functionals, with PBE0's charges and bond orders, in the DFT code, 3 runs (4 to 13 atoms): 22 to 89 s each on 4 vCPUs (AMD EPYC).", "PBE0 single points without and with spin–orbit coupling, in the DFT code, 3 runs (4 to 13 atoms): 4 to 9 s each on 4 vCPUs (AMD EPYC).", "CCSD(T) in a triple-zeta basis, and MP2 in a quadruple-zeta one, in the DFT code (13 atoms): 43 s on 16 vCPUs (AMD EPYC).", "CCSD(T) in a triple-zeta basis, and MP2 in a quadruple-zeta one, in the DFT code (4 atoms): 9 s on 4 vCPUs (AMD EPYC).", "CCSD(T) in a triple-zeta basis, and MP2 in a quadruple-zeta one, in the DFT code (9 atoms): 9 s on 8 vCPUs (AMD EPYC).", "PBE0-D3(BJ) single points of the two unrelaxed fragments, in the DFT code (4 atoms): 8 s on 4 vCPUs (AMD EPYC)."]}